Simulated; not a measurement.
{"formula": "MgZr5Zn6", "space_group": "Immm", "property": "plasma frequency and Fermi velocity", "method": {"name": "r²SCAN", "program": "The DFT code and BoltzTraP2 26.3.1", "known_error": "In our tests on 28 metals, its plasma frequencies missed the measured ones by 13% in the median and were mostly too high, most of all in the magnets Fe and FeSn, at 1.7 and 2.6 times the measured."}, "notes": ["BoltzTraP2 interpolated the bands from 1173 irreducible k-points. The sums over the Fermi surface are at 300 K, without spin–orbit coupling. The plasma frequency is Drude's, unscreened. All electrons are taken to have one mean free path λ, which isn't calculated. Correlations that make electrons heavier are left out."], "structure": {"cell": {"a": 4.63, "b": 6.687, "c": 14.059}, "sites": [["Mg", "2a", 0, 0, 0], ["Zr", "2d", 0.5, 0, 0.5], ["Zr", "4i", 0, 0, 0.333], ["Zr", "4j", 0.5, 0, 0.1639], ["Zn", "4h", 0, 0.2577, 0.5], ["Zn", "8l", 0, 0.2455, 0.1651]], "relaxed_in": "r²SCAN", "starting_structure": "a calculated one from the Alexandria database"}, "values": {"plasma_frequency_eV": 2.5, "rms_fermi_velocity_1e5_m_per_s": 2.96, "resistivity_times_mean_free_path_1e-16_ohm_m2": 24.7, "lowest_plasma_frequency_eV": 1.99, "highest_plasma_frequency_eV": 2.98, "resistivity_times_mean_free_path_along_best_axis_1e-16_ohm_m2": 18.0, "resistivity_times_mean_free_path_along_worst_axis_1e-16_ohm_m2": 34.6}, "ground_state": {"method": "r²SCAN", "program": "dft", "energy_above_hull_meV_per_atom": 29, "magnetic_order": "none"}, "notes_on_the_results": {"notes": ["The plasma frequency is 2.98 eV along a, 2.44 along b and 1.99 along c, with a root mean square of 2.50. On their own k-mesh, these sums have 0.50 states per eV and atom at the Fermi level.", "The resistivity times λ is 18.0 × 10⁻¹⁶ Ω m² along a, 27.0 along b and 34.6 along c, with a harmonic mean of 24.7."]}, "run_times": {"this_property": ["r²SCAN single point with band energies, 7 runs (12 atoms, 192 k-points): from 9 s (bands at 65 k-points) to 40 s (bands at 1,173 k-points) on 16 vCPUs (AMD EPYC), summing to 2.3 min.", "BoltzTraP2, band interpolation and Boltzmann transport, 4 runs (12 atoms): from 3 s (6 bands, 65 irreducible k-points) to 10 s (7 bands, 1,173 irreducible k-points) on 4 vCPUs (AMD EPYC), summing to 22 s.", "Together these used 39 vCPU-minutes."]}}